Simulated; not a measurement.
{"formula": "Nb2Mn", "space_group": "I4/mmm", "property": "magnetic ground state among collinear orders", "method": {"name": "r²SCAN", "program": "dft", "known_error": "On metals of V to Ni other than oxides and halides in our tests, it told rightly whether a magnet has a net moment or is an antiferromagnet in 82 of 96, made strong magnets' net moments 14% too large on average, and gave moments to 13 of 22 that have no magnetic order. Its competing phases and elements may have used any of our builds. Put on one zero, their energies agreed within 0.13 meV per atom in nine of ten, but about one magnetic run in fifty ended in another state."}, "structure": {"cell": {"a": 3.107, "c": 9.688}, "sites": [["Nb", "4e", 0, 0, 0.3445], ["Mn", "2a", 0, 0, 0]], "relaxed_in": "r²SCAN", "starting_structure": "a calculated one from the Alexandria database"}, "values": {"magnetic_order": "none", "kind_of_order_is_decided_in_this_method": true, "net_moment_μB_per_formula_unit": 0.0}, "ground_state": {"method": "r²SCAN", "program": "dft", "energy_above_hull_meV_per_atom": 82}, "notes_on_the_results": {"notes": ["No lower state came from starting with parallel or opposed spins."]}}